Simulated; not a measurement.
{"property": "binding of a point defect to a dislocation", "host": "BN", "host_structure": "zinc-blende", "dislocation": "perfect screw dislocation", "burgers_vector": "1/2⟨110⟩, 2.55 Å long", "line": "⟨110⟩", "form": "another bonding, which relaxed from the start 'shuffle set, in the middle of a six-membered ring' (rings as seen along the line)", "defect": "interstitial Be", "series": ["Interstitials at the perfect screw dislocation (glide set) in c-BN, by defect", "Interstitial Be at the dislocations of c-BN, by dislocation"], "definition": "The defect's energy in the perfect crystal less that at its best place found at the core, each over the same cell without it, so that a positive value means attraction. The defect is defined by the atoms added and removed, and may take any shape. The main value has the Fermi level at the middle of each method's own gap, and on each side the charge that HSE06 makes stable there, among those found. The cores' own bands keep their filling.", "cell": "A periodic cell of 576 atoms, 10.2 Å long along the line, has two straight dislocations of opposite sign. Each lies 13 Å from the nearest other, and the cell was strained to cancel its mean stress, except along the line. They were begun undissociated, and the cell is too small for widely split partials. One dislocation takes the defect.", "method": "Plane-wave PAW DFT in our DFT code, at 0 K, with no vibrations or spin–orbit coupling. Every run has a cutoff of 330 eV (the middle of its fade, and below the program's default for many elements) and Gaussian smearing of 0.01 eV. r²SCAN relaxed the structures, at its own lattice. The values in HSE06 and a dielectric-dependent r²SCAN hybrid (22.4% exact exchange, which is 1/ε∞ in r²SCAN) are single points on those. Each supercell's energy follows our DFT code's search for lower electronic states, magnetic ones included. The reference is a perfect supercell of 576 atoms with the same length along the line. Forces are under 0.02 eV/Å, at the k-point (¼, ¼, ¼). Charged cells have Kumagai and Oba's correction, with r²SCAN's static permittivity (a mean of 6.9), and the two cells are aligned by the potential at the atoms farthest from the cores. A charge counts only where our own test finds its carriers bound to the defect, and not spread through the cell or along a core. A carrier that only a hybrid's own relaxation would trap is missed.", "search": "At the core the learned potential PET-MAD made 91 relaxations, from unlike hollows and other places and from random leaps. At each charge of the main search another learned potential relaxed 71 starts. In 104 more in all, the interstitial had changed places with a near atom. DFT relaxed 17 structures: the lowest of those, and at other charges its own lowest and some with a bond opened. The perfect crystal was searched likewise, with 20 in DFT.", "known_errors": "This kind of calculation missed its small check against measurements. In Si, r²SCAN binds neutral O 44% and neutral B 90% more strongly than measured, and neutral Au 53% more weakly, though measurements average over sites. A weaker check of sites, mostly against images of nitride alloys, passed with 9 of 10: in eight cases in GaN, AlN and diamond (four from one experiment) r²SCAN puts the solute on the observed side of the core, as its size alone would, and in GaN it picks the dislocation that gathers more Al, but not the one that gathers more Mg. Binding energies in other hosts, and the charge levels, are unchecked. In 15 repeats, a cell with 1.8 times the atoms changed r²SCAN's binding by 0.025 eV (3%) on average, and by up to 0.08 eV (20%) for a charged dopant in GaAs. In 5, a longer line changed it by 0.016 eV (1%) on average. In 29 random cases, two searches from different seeds, one twice as wide and neither with exchanges of atoms, gave main values within 0.05 eV in 25. For a vacancy and an interstitial in SiC they differed by 0.6 and 0.7 eV (19 and 66%). In 6 cases the energy at some charge differed by over 0.1 eV, so the other charges and the levels are less sure. On 67 bindings in 14 semiconductors, r²SCAN in VASP differed by 0.024 eV (2%) on average, and at most by 0.18 eV (43%), for Cu in InP. That leaves out five in which VASP ended in another spin state, and those in which it gave no value. In 58 tests of r²SCAN, PBEsol and RPBE on small cells, these settings gave forces within 0.5% of those at 600 eV with the default cores.", "doubts": ["Some of these results are doubtful; see the notes after them."], "charge": {"at_the_core": 0, "in_the_perfect_crystal": 2}, "binding_energy_eV": {"r²SCAN": 3.82, "HSE06": 3.62, "dielectric-dependent r²SCAN hybrid": 3.68}, "agreement": "All find attraction. They span 0.20 eV, or 5% of their mean size.", "by_charge": {"+2": {"r²SCAN at the core": "4 N + 2 B at 1.52–1.82 Å, 0.0 μB", "r²SCAN in the perfect crystal": "4 N + 6 B at 1.58–1.93 Å, 0.0 μB", "binding_eV": {"r²SCAN": 2.28, "HSE06": 2.32}}, "+1": {"r²SCAN at the core": "4 N + 2 B at 1.57–1.94 Å, 1.0 μB", "r²SCAN in the perfect crystal": "4 N + 1 B at 1.53–1.89 Å, 1.0 μB", "binding_eV": {"r²SCAN": 4.83}}, "0": {"r²SCAN at the core": "4 N + 2 B at 1.58–1.94 Å, 0.0 μB", "r²SCAN in the perfect crystal": "4 N at 1.65–1.72 Å, 0.0 μB", "binding_eV": {"r²SCAN": 6.49, "HSE06": 6.67}}, "−1": {"r²SCAN at the core": "not calculated", "r²SCAN in the perfect crystal": "4 N at 1.64–1.67 Å, 1.0 μB"}, "−2": {"r²SCAN at the core": "changes the other dislocation's bonds, probably by passing carriers to it", "r²SCAN in the perfect crystal": "4 N at 1.66 Å, 0.0 μB"}}, "charge_levels": {"about": "Transitions between the charges that count, in eV above the perfect crystal's valence edge, so with no shallow, hydrogen-like ones. HSE06 has only the charges that r²SCAN makes stable, or nearly so, in or near its gap, at the core or in the crystal. The core's are given only within the window in which the clean core stays neutral, as judged by the clean array's bands and by opening or forming a bond to trap two carriers, with like trials of one.", "r²SCAN": {"crystal's_gap": 5.0, "in_the_perfect_crystal": {"+2/0": 3.83, "0/−1": 3.98, "−1/−2": 4.49}, "window": [1.66, 3.68], "at_the_core": {"+2/0": 1.73}, "binding_eV_with_the_Fermi_level_at_the_window's_ends": [2.28, 6.18]}, "HSE06": {"crystal's_gap": 5.79, "in_the_perfect_crystal": {"+2/0": 4.42, "0/−1": 4.71, "−1/−2": 5.03}, "window": [1.71, 4.51], "at_the_core": {"+2/0": 2.25}, "binding_eV_with_the_Fermi_level_at_the_window's_ends": [2.32, 6.67]}}, "by_place": {"about": "r²SCAN's binding at each unlike place that it relaxed, with the charge +2 there and in the perfect crystal.", "columns": ["x from the core's middle (Å)", "y", "the clean site's volume (% over the crystal's)", "nearest atoms", "binding (eV)"], "rows": [[1.1, -0.8, 3.8, "4 N + 2 B at 1.52–1.82 Å", 2.28], [1.4, 0.4, 4.7, "4 N + 1 B at 1.57–1.85 Å", 2.16], [1.4, 0.3, 4.7, "4 N + 2 B at 1.57–1.90 Å", 2.15], [1.7, 0.6, 3.7, "4 N + 2 B at 1.55–1.92 Å", 2.13], [-0.3, -2.8, 1.7, "4 N + 2 B at 1.51–1.86 Å", 2.12], [1.8, 0.6, 3.7, "3 N + 1 B at 1.54–1.87 Å", 1.83]]}, "structures_in_r²SCAN": {"about": "Of the main states. Atoms are given in Å from the guest, with z along the line, and at the core y normal to {111}. The crystal's nearest neighbours are 1.56 Å apart. An interstitial's clean site is the six nearest atoms of the clean cell. A Löwdin charge depends on its basis, and suits only a comparison of the two places.", "clean_core": {"period_ang": 2.55, "in_5.11_ang_of_line": {"rings_of_3_4_5_or_7_atoms": {}, "atoms_without_their_four_usual_neighbours": {"B bonded to 3 N": 2, "N bonded to 3 B": 2}}, "shortest_and_longest_bonds_ang": {"B–N": [1.35, 1.72]}, "least_and_greatest_bond_angle_deg": [99, 122]}, "at_the_core": {"ang_from_the_core's_middle": 1.8, "clean_site's_Voronoi_volume_percent_over_the_crystal's": 3.7, "electron's_potential_energy_at_the_clean_site_over_the_far_atoms'_eV": 0.49, "nearest_atoms": "4 N + 2 B at 1.58–1.94 Å", "host_atoms_that_moved_over_0.3_bonds": 3, "Lowdin_charge_e": 1.66, "moment_added_to_the_cell_muB": 0.0, "atoms": ["Be 0.00 0.00 0.00", "N 1.06 -0.99 -0.62", "N -1.14 -0.88 0.65", "N 0.21 1.09 -1.33", "B 0.29 -0.46 -1.82", "B -0.21 -0.45 1.84", "N 0.01 1.24 1.49", "B -0.89 1.91 0.57", "N 1.10 -0.98 1.98", "B 2.43 -0.38 -0.37", "N -1.14 -0.94 -2.01", "B -2.36 -0.16 1.12", "N 2.34 1.21 -0.11", "B 1.55 1.75 1.29", "B -1.20 -2.38 0.38", "B 1.61 1.72 -1.33", "N -2.26 1.37 0.58", "B 1.03 -2.47 -0.67"]}, "in_the_perfect_crystal": {"nearest_atoms": "4 N + 6 B at 1.58–1.93 Å", "host_atoms_that_moved_over_0.3_bonds": 0, "Lowdin_charge_e": 1.72, "moment_added_to_the_cell_muB": 0.0, "charge_correction_eV": 0.66, "atoms": ["Be 0.00 0.00 0.00", "N -0.74 0.53 -1.29", "N -0.74 0.53 1.29", "N 1.49 0.53 0.00", "N 0.00 -1.58 0.00", "B -0.79 -1.12 -1.36", "B 0.79 1.12 -1.36", "B -0.79 -1.12 1.37", "B 0.79 1.12 1.37", "B 1.58 -1.12 0.00", "B -1.58 1.12 0.00"]}}, "notes_on_the_results": {"doubts": ["Atoms over two bonds from the defect moved by up to 0.8 Å, so the core has shifted or been rebuilt, and the value holds for one defect in each 10 Å of line."]}, "run_times": ["r²SCAN relaxation of the host alone in the dipole's cell, with a search for lower electronic states, in our DFT code (576 atoms): 15 s on one H100.", "a search of a defect's sites and shapes, with the learned potential PET-MAD, 2 runs (576 atoms): 531 to 1,693 s each on 16 vCPUs (AMD EPYC 9755).", "r²SCAN relaxation of the defect in the dipole's cell, with a search for lower electronic states, in our DFT code, 17 runs (577 atoms): 15 to 30 s each on one H100.", "relaxations with a learned potential, and not DFT, 15 runs (577 atoms): 11 to 39 s each on one shared H100.", "r²SCAN relaxation of the host after the guest has left, in the dipole's cell, with a search for lower electronic states, in our DFT code, 5 runs (576 atoms): 15 to 23 s each on one H100.", "HSE06 single point of the defect in the dipole's cell, with a search for lower electronic states, in our DFT code, 3 runs (577 atoms): 23 s each on one H100.", "HSE06 single point of the host alone in the dipole's cell, with a search for lower electronic states, in our DFT code (576 atoms): 22 s on one H100.", "r²SCAN relaxation of carriers that the clean core traps, in the dipole's cell, with a search for lower electronic states, in our DFT code, 8 runs (576 atoms): 23 to 86 s each on one H100.", "HSE06 single point of carriers that the clean core traps, in the dipole's cell, with a search for lower electronic states, in our DFT code (576 atoms): 24 s on one H100.", "dielectric-dependent r²SCAN hybrid single point of the defect in the dipole's cell, with a search for lower electronic states, in our DFT code (577 atoms): 29 s on one H100.", "dielectric-dependent r²SCAN hybrid single point of the host alone in the dipole's cell, with a search for lower electronic states, in our DFT code (576 atoms): 36 s on one H100.", "r²SCAN relaxation of the host alone in the perfect supercell, with a search for lower electronic states, in our DFT code (576 atoms): 13 s on one H100.", "r²SCAN relaxation of the defect in the perfect supercell, with a search for lower electronic states, in our DFT code, 20 runs (577 atoms): 15 to 42 s each on one H100.", "HSE06 single point of the defect in the perfect supercell, with a search for lower electronic states, in our DFT code, 4 runs (577 atoms): 23 to 24 s each on one H100.", "HSE06 single point of the host alone in the perfect supercell, with a search for lower electronic states, in our DFT code (576 atoms): 31 s on one H100.", "dielectric-dependent r²SCAN hybrid single point of the defect in the perfect supercell, with a search for lower electronic states, in our DFT code (577 atoms): 29 s on one H100.", "dielectric-dependent r²SCAN hybrid single point of the host alone in the perfect supercell, with a search for lower electronic states, in our DFT code (576 atoms): 41 s on one H100."]}